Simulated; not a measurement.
{"formula": "ZrMn6Si6", "space_group": "P6/mmm", "property": "altermagnetism and spin splitting", "method": {"name": "r²SCAN", "program": "dft", "known_error": "Its classing of a given order agreed with a second analysis for all 137 antiferromagnets in our tests, so it is as sure as the calculated order and structure."}, "notes": ["The remaining notes are on the crystal's structure and ground state.", "r²SCAN can give a metal moments that are too large, or that the real one lacks, and can choose the wrong order."], "structure": {"cell": {"a": 4.973, "c": 7.876}, "sites": [["Zr", "1a", 0, 0, 0], ["Mn", "6i", 0.5, 0, 0.2499], ["Si", "2c", "1/3", "2/3", 0], ["Si", "2d", "1/3", "2/3", 0.5], ["Si", "2e", 0, 0, 0.3458]], "relaxed_in": "r²SCAN", "starting_structure": "a calculated one, made by putting other elements into a structure from the Materials Project or the Crystallography Open Database and relaxing it with the learned potential PET-OMat"}, "values": {"is_altermagnet": false, "largest_spin_moment_within_a_sphere_μB": 2.22}, "ground_state": {"method": "r²SCAN", "program": "dft", "energy_above_hull_meV_per_atom": 3, "magnetic_order": "antiferromagnetic"}, "notes_on_the_results": {"notes": ["In the calculated order, spins are parallel out to 2.49 Å, and opposed in half of the Mn–Mn pairs at 3.94 Å and in none at 4.31 Å. The real crystal's pattern can be another.", "It isn't an altermagnet, since a translation takes one spin's atoms to the other's, which makes the two spins' bands the same at every k-point. None of the orders that were searched is one."]}}